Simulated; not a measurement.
{"formula": "Bi4Cu4S9", "space_group": "Pnma", "property": "point defect", "of": {"defect": "Cu vacancy", "site": ["Cu", "4c", 0.3053, 0.25, 0.6575]}, "method": {"name": "r²SCAN supercell at one k-point, searched from several starting structures in PBEsol, corrected for its size, and set against HSE06's band edges", "program": "VASP 6.6.1, with our DFT code for the band edges and the permittivity, and pydefect 0.10.1 for the correction"}, "notes": ["The remaining notes are on the crystal's structure and ground state.", "The ground state's band edges weren't searched for again with spin–orbit coupling, so its gap with that may be too wide. The ground state's two gaps alone don't show whether spin–orbit coupling has inverted the bands.", "r²SCAN puts Cu's and Ag's filled d levels too high, so such a compound's gap is typically 0.6 to 1.1 eV too narrow, and can close.", "With spin–orbit coupling a gap in r²SCAN is usually too narrow, unless the bands are inverted, so it needn't be nearer the real one than the gap without."], "caution": "Some of these results are doubtful; see the notes after them.", "structure": {"cell": {"a": 31.896, "b": 3.924, "c": 11.616}, "sites": [["Bi", "4c", 0.0275, 0.25, 0.1302], ["Bi", "4c", 0.2205, 0.25, 0.8524], ["Bi", "4c", 0.3918, 0.25, 0.2644], ["Bi", "4c", 0.4097, 0.25, 0.896], ["Cu", "4c", 0.0153, 0.25, 0.5816], ["Cu", "4c", 0.1362, 0.25, 0.1122], ["Cu", "4c", 0.1947, 0.25, 0.5657], ["Cu", "4c", 0.3053, 0.25, 0.6575], ["S", "4c", 0.0203, 0.25, 0.3691], ["S", "4c", 0.0303, 0.25, 0.8842], ["S", "4c", 0.0857, 0.25, 0.6089], ["S", "4c", 0.1435, 0.25, 0.9195], ["S", "4c", 0.154, 0.25, 0.4027], ["S", "4c", 0.1899, 0.25, 0.2473], ["S", "4c", 0.2628, 0.25, 0.5068], ["S", "4c", 0.3165, 0.25, 0.1733], ["S", "4c", 0.4023, 0.25, 0.6683]], "relaxed_in": "r²SCAN", "starting_structure": "a measured one from the Crystallography Open Database"}, "values": {"host_band_gap_eV": 1.55, "stable_charges": [0, -1], "further_charges_may_be_stable": true, "transition_levels": [{"charges": "0/-1", "above_valence_band_eV": null, "below_conduction_band_eV": null}], "formation_energy_with_fermi_level_at_valence_band_top_eV": {"0": null, "-1": 0.88}, "formation_energy_with_fermi_level_in_mid_gap_eV": 0.1, "growth_for_these_energies": {"favours_the_defect": "most", "chemical_potentials_from_elements_at_0_K_eV": {"Cu": -0.17}, "in_equilibrium_with": ["the phases into which the crystal would decompose, in its place", "solid Cu₃S₂ (structure by analogy)", "solid CuS from our own calculations"]}}, "ground_state": {"method": "r²SCAN", "program": "our DFT code", "energy_above_hull_meV_per_atom": 17, "magnetic_order": "none"}, "notes_on_the_results": {"notes": ["Charges from +3 to −1 were calculated, in a supercell of 204 atoms whose images lie 11.6 Å apart. There, at one mean-value k-point, away from Γ, VASP relaxed 13 defect structures with PBEsol, and then, with r²SCAN, the best at each charge that the defect held. A relaxation stops, often at its first step in the second functional, once it is predicted to gain under 4 meV more in the first or 8 meV in the second, and that gain is counted. One that runs out of steps may have up to 50 meV left. The size correction (after Kumagai and Oba) uses a static permittivity of 22 to 103 by axis. Of three sites it is on the one that is lowest at a charge of +1, by 0.14 and 0.21 eV in PBEsol. Its other charges were started only there, and on another site its levels may differ. Of the four sites that Cu has, only three were calculated.", "Aligned by the mean electrostatic potential, HSE06's valence-band top lies 0.62 eV below r²SCAN's, and its conduction-band bottom 0.01 eV below r²SCAN's, whose gap is 0.94 eV with the supercell's settings. These values leave out spin–orbit coupling, which narrows the ground state's gap by 0.48 eV. Unless it is said below, a deep level stays put while those edges move, so its depth changes by that edge's shift.", "The level (0/−1) isn't settled: at a charge of 0, the search for a trapped hole found only one that is spread over many atoms, whose depth this method can't give. It isn't known whether the defect can turn positive.", "At a charge of −1, its 3 nearest S (at first 2.22 Å away) move about 0.1 Å inwards.", "These energies put the crystal 17 meV per atom above its competing phases of other formulas, which is within the functional's error, so it is taken as level with them, which narrows the chemical potentials' range or fixes them.", "These numbers aren't settled, and are only for information. With the Fermi level at the valence-band top, the formation energy came out at 0.87 eV or less at a charge of 0. A bound isn't a run's energy, but that of the next charge with a weakly bound carrier added.", "With the Fermi level less than 0.67 eV below the conduction-band bottom its energy is below zero, so it would form until it had pushed the Fermi level back.", "The remaining notes are on the crystal's structure and ground state.", "Learned potentials relaxed some other structures of this formula and put them higher, and DFT didn't calculate them, so one may still be lower."], "on_the_method": {"known_error": "This sort of defect wasn't checked systematically, but donors' levels deeper than 0.1 eV were 0.4 eV from measured ones on average, and anion vacancies' 0.6 eV; formation energies were 0.5 eV off for Schottky and Frenkel pairs, nearly all in halides, and a like calculation of neutral oxygen vacancies was 0.8 eV off."}}, "run_times": {"this_property": ["Our DFT code, r²SCAN single point (68 atoms, 10 k-points): 23 s on 16 vCPUs (AMD EPYC).", "Our DFT code, HSE06 single point with band energies (68 atoms, 6 k-points, bands at 3 k-points): 16 min on 32 vCPUs (Intel Xeon).", "Our DFT code, r²SCAN single point with band energies (68 atoms, 16 k-points, bands at 4 k-points): 26 s on 16 vCPUs (AMD EPYC).", "Our DFT code, r²SCAN DFPT Γ-point phonons, permittivity and Born charges with their ground state (68 atoms, 20 k-points, 88-point k-mesh for the density and further k-points of its own for the field's response): 23 min on 32 vCPUs (AMD EPYC).", "pydefect, finite-size charge corrections, 21 runs: 4 to 13 s each on 4 vCPUs, summing to 2.2 min.", "Its runs, timed or not, include those on the perfect crystal, and any on an element, but not those behind its hull of competing phases."]}}